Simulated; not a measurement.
{"formula": "C6H4CuN6O4", "space_group": "C2/m", "property": "Bader charges", "method": {"name": "r²SCAN+rVV10, with Bader's analysis of the density", "program": "our DFT code", "known_error": "In our tests on over 100 crystals, our DFT code's and VASP's mean charges of an element differed by 0.01 e in the median, and by about 0.3 e at most, in perchlorates, where our DFT code's match a calculation with all the electrons."}, "notes": ["Sites are numbered by element in the order of the structure's list, and are given only where an element's atoms differ by 0.05 e or more.", "A Bader charge is not an oxidation state: in a salt it's usually smaller, and in an alloy it also counts how the atoms share the space.", "Our own script averages the atoms' charges, and gives any maximum of the density on a bond between two like atoms of a non-metal or metalloid to those atoms.", "The remaining notes are on the crystal's structure and ground state.", "Without a U, the gap in r²SCAN+rVV10 of a compound with moments on an open d shell can be several times too narrow.", "r²SCAN+rVV10 can choose the wrong magnetic order, or give one to a crystal that really has none."], "values": {"mean_charges_e": {"Cu": 1.18, "C": 0.5, "O": -0.51, "N": -0.45, "H": 0.14}, "charges_of_unlike_sites_e": {"C1": 0.35, "C2": 0.36, "C3": 0.57, "C4": 0.57, "N1": 0.28, "N2": 0.25, "N3": -0.81, "N4": -0.81}, "mean_basin_volumes_Å3": {"Cu": 9.8, "C": 9.4, "O": 16.3, "N": 10.2, "H": 5.8}}, "structure": {"cell": {"a": 18.744, "b": 7.639, "c": 7.187, "beta": 107.51}, "sites": [["Cu", "4e", 0.25, 0.25, 0], ["C", "4i", 0.0476, 0, 0.7783], ["C", "4i", 0.3169, 0, 0.5309], ["C", "8j", 0.0943, 0.1457, 0.822], ["C", "8j", 0.1939, 0.354, 0.5917], ["O", "8j", 0.0632, 0.1424, 0.3385], ["O", "8j", 0.1667, 0.3575, 0.1825], ["N", "4i", 0.031, 0, 0.3035], ["N", "4i", 0.3293, 0, 0.7328], ["N", "8j", 0.1645, 0.0895, 0.8876], ["N", "8j", 0.2113, 0.4104, 0.7742], ["H", "8j", 0.0805, 0.2828, 0.8092], ["H", "8j", 0.1879, 0.2173, 0.5536]], "relaxed_in": "r²SCAN+rVV10", "starting_structure": "a measured one from the Crystallography Open Database"}, "ground_state": {"method": "r²SCAN+rVV10", "program": "our DFT code", "energy_above_hull_meV_per_atom": 557, "magnetic_order": "antiferromagnetic"}, "notes_on_the_results": {"notes": ["The basins leave out 12% of the cell, where the density is under 0.001 electrons per bohr³."]}, "run_times": {"this_property": ["Our DFT code, r²SCAN+rVV10 single point with Bader charges (42 atoms, 84 k-points, spin-polarised): 2.3 min on 16 vCPUs (AMD EPYC)."]}}